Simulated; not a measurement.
{"formula": "Ra2ThO4", "space_group": "Pbam", "property": "relaxed structure and formation energy", "method": {"name": "r²SCAN", "program": "our DFT code", "known_error": "On oxides and halides in our tests, it missed measured formation enthalpies by 0.07 eV per atom and volumes by 1% on average."}, "notes": ["A learned potential took the relaxation's first steps, and DFT finished it. No distortion of lower symmetry was looked for, except any that an order of spins or orbitals brings, so the crystal may be unstable against one.", "The values with spin–orbit coupling rest on a further run, with no atom moved. All the others leave it out. In our tests on ThN and ThTe, the coupling raised the formation energy by 0.01 eV per atom in our DFT code, but by 0.06 and 0.03 in VASP.", "The hull is built from a list of measured and predicted phases of these elements, in the same method. Most of those were relaxed by a learned potential and then loosely by DFT, which in a few left the potential's cell as it was.", "In our tests the cohesive energies of Th to Cm missed by up to 1 eV per atom.", "A label such as O1 counts that element's sites, in the structure's order.", "The formation energy is relative to bcc Ra, fcc Th and O₂ molecules.", "Our list of phases has no other structure of this formula, so none was compared.", "Nearly all the compounds of Ra from which the hull is built are copies of like elements' compounds, so a missing competing phase is likelier than usual.", "The gap in r²SCAN is typically 20 to 30% too narrow, by our tests.", "With spin–orbit coupling a gap in r²SCAN is usually too narrow, so it needn't be nearer the real one than the gap without."], "structure": {"cell": {"a": 6.662, "b": 11.376, "c": 3.789}, "sites": [["Ra", "4g", 0.0545, 0.3223, 0], ["Th", "2b", 0, 0, 0.5], ["O", "4g", 0.2084, 0.043, 0], ["O", "4h", 0.1372, 0.8164, 0.5]], "relaxed_in": "r²SCAN", "before_relaxation": {"source": "a guess, made by putting other elements into another crystal's structure, with its cell estimated from like compounds, by learned potentials and a fit to DFT's volumes", "space_group": "Pbam", "cell": {"a": 6.59, "b": 11.416, "c": 3.797}, "sites": [["Ra", "4g", 0.0518, 0.3265, 0], ["Th", "2b", 0, 0, 0.5], ["O", "4g", 0.2084, 0.041, 0], ["O", "4h", 0.1378, 0.8182, 0.5]]}}, "values": {"formation_energy_eV_per_atom": -3.266, "energy_above_hull_meV_per_atom": 2, "cohesive_energy_eV_per_atom": 6.16, "band_gap_eV": 3.27, "gap_is_direct": false, "least_direct_gap_eV": 3.4, "density_g_per_cm3": 8.65, "volume_Å3_per_atom": 20.51, "magnetic_order": "none", "formation_energy_with_spin_orbit_eV_per_atom": -3.269, "band_gap_with_spin_orbit_eV": 3.08, "least_direct_gap_with_spin_orbit_eV": 3.19, "dimensions_of_bonding": 3, "is_polar": false, "nearest_neighbours_Å": {"Th–O": 2.28, "Ra–O": 2.77}, "neighbours": {"Ra": "7 O (6 at 2.77 to 2.97 and 1 at 3.34 Å)", "Th": "6 O (2 at 2.28 and 4 at 2.40 Å) [ThO₆ octahedron, angles 76 to 104°]", "O1": "2 Th at 2.40 Å (104° apart) and 3 Ra (1 at 2.77, 1 at 2.97 and 1 at 3.34 Å)", "O2": "1 Th at 2.28 Å and 4 Ra (2 at 2.78 and 2 at 2.79 Å)"}, "shortest_distances_of_other_pairs_Å": {"Ra–Ra": 3.72, "Th–Th": 3.79}, "lowest_mixture_of_other_formulas": [{"formula": "RaThO3", "space_group": "Pnma", "share_of_atoms": 0.714, "formation_energy_eV_per_atom": -3.564, "structure_is_by_analogy": true}, {"formula": "RaO", "space_group": "Fm-3m", "share_of_atoms": 0.286, "formation_energy_eV_per_atom": -2.527, "structure_is_by_analogy": true}], "energy_above_that_mixture_meV_per_atom": 2}, "notes_on_the_results": {"notes": ["Through its 7 O, Ra shares faces with 2 Ra, edges with 3 Ra and 4 Th, and corners with 6 Ra and 2 Th. Through its 6 O, Th shares edges with 8 Ra and 2 Th, and corners with 4 Ra.", "The relaxed crystal is itself among the listed phases, one built by analogy with a form of Ba₂ThO₄.", "Radium and thorium have no stable isotopes, so this crystal is radioactive.", "No moments survive from a start with parallel spins.", "The band gap is indirect, from a point near k = (0.15, 0, 0.38) to Γ. The least direct gap lies at Γ. Here k is in the reciprocal axes of the conventional cell."]}, "run_times": {"relaxation_and_ground_state": ["The learned potential PET-MAD, first guess at the structure, which DFT may not use (14 atoms): 15 s on 4 vCPUs (AMD EPYC).", "Our DFT code, r²SCAN single point, 3 runs (14 atoms): from 11 s (24 k-points) to 33 s (30 k-points, spin-polarised) on 4 vCPUs (AMD EPYC), summing to 70 s.", "Our DFT code, r²SCAN relaxation (14 atoms, 30 k-points, 8 steps): 54 s on 4 vCPUs (AMD EPYC).", "Our DFT code, r²SCAN single point with band energies (14 atoms, 30 k-points, bands at 73 k-points): 13 s on 16 vCPUs (AMD EPYC).", "Our DFT code, r²SCAN single point with band energies, 2 runs (14 atoms, 30 k-points): 14 s (bands at 10 k-points) and 17 s (bands at 14 k-points) on 4 vCPUs (AMD EPYC).", "Our DFT code, r²SCAN+SOC single point with band energies, 2 runs (14 atoms, 24 k-points): 50 s (bands at 12 k-points) and 5.4 min (with a search for the band edges over many further k-points) on 16 vCPUs (AMD EPYC).", "Together these used 1.9 vCPU-hours."]}}